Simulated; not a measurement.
{"formula": "NbW2MoB4", "space_group": "Amm2", "property": "Bader charges", "method": {"name": "r²SCAN, with Bader's analysis of the density", "program": "our DFT code", "known_error": "In our tests on over 100 crystals, our DFT code's and VASP's mean charges of an element differed by 0.01 e in the median, and by about 0.3 e at most, in perchlorates, where our DFT code's match a calculation with all the electrons."}, "notes": ["Sites are numbered by element in the order of the structure's list, and are given only where an element's atoms differ by 0.05 e or more.", "A Bader charge is not an oxidation state: in a salt it's usually smaller, and in an alloy it also counts how the atoms share the space.", "Our own script averages the atoms' charges, and gives any maximum of the density on a bond between two like atoms of a non-metal or metalloid to those atoms.", "Electrons between the atoms, as in an electride, count as an atom's unless the density has a maximum there.", "The values leave out spin–orbit coupling."], "structure": {"cell": {"a": 6.202, "b": 3.19, "c": 8.546}, "sites": [["Nb", "2a", 0, 0, 0], ["W", "4c", 0.2538, 0, 0.2902], ["Mo", "2b", 0.5, 0, 0.001], ["B", "2a", 0, 0, 0.7072], ["B", "2b", 0.5, 0, 0.7069], ["B", "4c", 0.2518, 0, 0.5875]], "relaxed_in": "r²SCAN", "starting_structure": "a calculated one, made by putting other elements into a structure from the Materials Project or the Crystallography Open Database and relaxing it with the learned potential PET-OMat"}, "values": {"mean_charges_e": {"Nb": 1.26, "W": 0.71, "Mo": 0.72, "B": -0.85}, "charges_of_unlike_sites_e": {"B1": -0.9, "B2": -0.8, "B3": -0.85}, "mean_basin_volumes_Å3": {"Nb": 11.6, "W": 13.5, "Mo": 12.6, "B": 8.3}}, "ground_state": {"method": "r²SCAN", "program": "our DFT code", "energy_above_hull_meV_per_atom": 6, "magnetic_order": "none"}, "run_times": {"this_property": ["Our DFT code, r²SCAN single point with Bader charges (8 atoms, 1,024 k-points): 31 s on 4 vCPUs (AMD EPYC)."]}}